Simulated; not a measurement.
{"formula": "K2SiO2(NH2)2", "space_group": "P2_1/c", "property": "electric field gradients and quadrupole couplings", "method": {"name": "r²SCAN", "program": "dft", "known_error": "In our tests on 74 crystals, 83 quadrupole couplings of various elements lay typically 10% from the measured ones, and within 25% four times in five, though small ones can be far off."}, "notes": ["The gradients are for atoms at rest. Vzz is the tensor's principal value of largest size. A coupling is the size of eQVzz/h, for the isotope's tabulated quadrupole moment Q (Stone, IAEA, INDC(NDS)-0833, 2021). A site's number counts its element's sites in the structure's order.", "Our tests had no ²H, and no ¹⁴N in a molecule. Where water or a CH₃, NH₃ or NH₄ group turns, a measured coupling is an average, and can be far smaller.", "The remaining notes are on the crystal's structure and ground state.", "The gap in r²SCAN is typically 20 to 30% too narrow, by our tests."], "caution": "Some of these results are doubtful; see the notes after them.", "values": {"sites": {"K1": {"Vzz_1e21_V_per_m2": 1.06, "asymmetry": 0.45, "isotope": "39K", "quadrupole_coupling_size_MHz": 1.54, "highest_NQR_line_MHz": 0.796}, "K2": {"Vzz_1e21_V_per_m2": 1.88, "asymmetry": 0.87, "isotope": "39K", "quadrupole_coupling_size_MHz": 2.74, "highest_NQR_line_MHz": 1.53}, "Si": {"Vzz_1e21_V_per_m2": -2.9, "asymmetry": 0.75}, "O1": {"Vzz_1e21_V_per_m2": 3.36, "asymmetry": 0.1, "isotope": "17O", "quadrupole_coupling_size_MHz": 2.08, "highest_NQR_line_MHz": 0.623}, "O2": {"Vzz_1e21_V_per_m2": 3.2, "asymmetry": 0.28, "isotope": "17O", "quadrupole_coupling_size_MHz": 1.98, "highest_NQR_line_MHz": 0.586}, "N1": {"Vzz_1e21_V_per_m2": -7.07, "asymmetry": 0.55, "Vzz_axis": "at 81° to the line to its nearest atom, an H", "isotope": "14N", "quadrupole_coupling_size_MHz": 3.49, "highest_NQR_line_MHz": 3.1}, "N2": {"Vzz_1e21_V_per_m2": -6.98, "asymmetry": 0.57, "Vzz_axis": "at 79° to the line to its nearest atom, an H", "isotope": "14N", "quadrupole_coupling_size_MHz": 3.45, "highest_NQR_line_MHz": 3.08}, "H1": {"Vzz_1e21_V_per_m2": 3.27, "asymmetry": 0.15, "isotope": "2H", "quadrupole_coupling_size_MHz": 0.226, "highest_NQR_line_MHz": 0.178}, "H2": {"Vzz_1e21_V_per_m2": 3.73, "asymmetry": 0.13, "isotope": "2H", "quadrupole_coupling_size_MHz": 0.258, "highest_NQR_line_MHz": 0.202}, "H3": {"Vzz_1e21_V_per_m2": 3.4, "asymmetry": 0.14, "isotope": "2H", "quadrupole_coupling_size_MHz": 0.235, "highest_NQR_line_MHz": 0.184}, "H4": {"Vzz_1e21_V_per_m2": 3.38, "asymmetry": 0.14, "isotope": "2H", "quadrupole_coupling_size_MHz": 0.234, "highest_NQR_line_MHz": 0.184}}}, "structure": {"cell": {"a": 6.621, "b": 9.942, "c": 7.582, "beta": 90.99}, "sites": [["K", "4e", 0.1523, 0.0647, 0.3403], ["K", "4e", 0.163, 0.6941, 0.5241], ["Si", "4e", 0.2885, 0.0768, 0.7543], ["O", "4e", 0.1016, 0.1661, 0.6816], ["O", "4e", 0.2803, 0.5792, 0.2001], ["N", "4e", 0.2857, 0.0951, 0.9863], ["N", "4e", 0.4734, 0.6384, 0.813], ["H", "4e", 0.246, 0.1878, 0.0327], ["H", "4e", 0.4124, 0.0687, 0.0552], ["H", "4e", 0.4449, 0.6219, 0.9432], ["H", "4e", 0.4483, 0.7378, 0.7872]], "relaxed_in": "r²SCAN", "starting_structure": "a calculated one from the Materials Project"}, "ground_state": {"method": "r²SCAN", "program": "dft", "energy_above_hull_meV_per_atom": 0, "magnetic_order": "none"}, "notes_on_the_results": {"notes": ["By Löwdin's projections, N1's p orbital along the axis of Vzz holds 1.80 electrons, and the two across it 1.37 each on average; N2's p orbital along the axis of Vzz holds 1.79 electrons, and the two across it 1.37 each on average. These counts move charge from anions to cations, so they compare only between sites with like neighbours, and to about 0.03 electron. In our tests such counts followed large changes of a gradient, but not always those of about 10%.", "Where the asymmetry is near 1, Vzz's sign and axis say little."]}, "run_times": {"this_property": ["r²SCAN single point with electric field gradients (44 atoms, 80 k-points): 14 s on 16 vCPUs (AMD EPYC).", "r²SCAN single point (44 atoms, 80 k-points): 24 s on 16 vCPUs (AMD EPYC).", "Together these used 10 vCPU-minutes."]}}